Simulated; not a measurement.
{"formula": "Rb3NaIr2O8", "space_group": "C2/m", "property": "magnetic ordering temperature, exchange couplings and magnons", "method": {"name": "r²SCAN linear response, with a classical Monte Carlo", "program": "The DFT code and UppASD 6.0.2", "known_error": "On insulators it came within a fifth of the measured ordering temperature for 10 of 16 in our first test, but within a quarter for only 3 of 11 in a second, where it gave 0.5 to 5 times the measured one."}, "notes": ["These values belong to the calculated collinear order, which may well not be the real one, and another order would have others.", "The spins are turned slightly, with all the electrons free to relax, and the energy is mapped on E = −Σ J e·e over pairs of unit vectors, so a positive J favours parallel spins.", "The response is on a k-mesh of 64 points, with 292 empty bands and a smearing of 0.05 eV.", "The model leaves out anisotropy, which can hold a collinear order against a small gain.", "The Curie–Weiss temperature is much rougher than an ordering temperature, and can have the wrong sign where couplings compete.", "A coupling's neighbours are the number of such pairs that an atom of its first site has, on average.", "With the same couplings, quantum spins S would have mean-field and Curie–Weiss temperatures (S + 1)/S times as large as these classical ones.", "An element's sites are numbered as they come in the structure.", "The values leave out spin–orbit coupling.", "The remaining notes are on the crystal's structure and ground state.", "The magnetic orders were compared without spin–orbit coupling, which is strong on Ir, and can change which is lowest.", "r²SCAN can choose the wrong magnetic order, or give one to a crystal that really has none."], "caution": "Some of these results are doubtful; see the notes after them.", "values": {"neel_temperature_K": null, "mean_field_temperature_K": null, "curie_weiss_temperature_K": -20, "model_keeps_the_order": false, "magnon_bandwidth_meV": null, "mean_spins_with_what_they_induce_μB": {"Ir": 0.96}, "chief_couplings": [{"pair": "Ir–Ir", "distance_Å": 4.86, "neighbours": 2, "spins": "opposed", "J_meV": -0.23}, {"pair": "Ir–Ir", "distance_Å": 5.07, "neighbours": 1, "spins": "opposed", "J_meV": -0.33}, {"pair": "Ir–Ir", "distance_Å": 5.83, "neighbours": 2, "spins": "opposed", "J_meV": -1.13}, {"pair": "Ir–Ir", "distance_Å": 6.04, "neighbours": 4, "spins": "parallel", "J_meV": 0.11}, {"pair": "Ir–Ir", "distance_Å": 6.11, "neighbours": 2, "spins": "parallel", "J_meV": -1.17}, {"pair": "Ir–Ir", "distance_Å": 7.94, "neighbours": 2, "spins": "opposed", "J_meV": -0.03}]}, "structure": {"cell": {"a": 10.408, "b": 6.114, "c": 8.018, "beta": 93.62}, "sites": [["Rb", "2a", 0, 0, 0], ["Rb", "4i", 0.3395, 0, 0.6554], ["Na", "2c", 0, 0, 0.5], ["Ir", "4i", 0.3328, 0, 0.2164], ["O", "4i", 0.187, 0, 0.333], ["O", "4i", 0.3506, 0, 0.9995], ["O", "8j", 0.1057, 0.2417, 0.7025]], "relaxed_in": "r²SCAN", "starting_structure": "a calculated one, made by putting other elements into a structure from the Materials Project or the Crystallography Open Database and relaxing it with the learned potential PET-OMat"}, "ground_state": {"method": "r²SCAN", "program": "dft", "energy_above_hull_meV_per_atom": 115, "magnetic_order": "antiferromagnetic"}, "notes_on_the_results": {"notes": ["In this calculation it is an insulator. The moment on O1 (0.15 μB) counts as induced, and not as a spin.", "All of one atom's couplings add up to: Ir +1.24 meV. In such a sum each counts as positive where it favours this order. The model fades them out between 7 and 14 Å, and each sum is of the faded ones, though the chief couplings are given whole. In the model, parallel spins lie 3.1 meV per spin above this order, with the structure held.", "Cooled in UppASD, the model ends in a spiral or canted state, 0.96 meV per spin below this order. That gain is 60.8% of the cooled state's energy. In that state the Ir–Ir pairs at 5.83 Å that are opposed in this order have a mean cosine of −0.34, and the Ir–Ir pairs at 6.11 Å that are parallel in this order have a mean cosine of −0.77.", "In a classical Monte Carlo (UppASD) the cooled state orders at 5.3 K, against 12 K in mean field. Since that state isn't the collinear order that was calculated, neither of its temperatures is given as a value. Couplings from small turns may not hold so far from the calculated order, so they suggest only that turning some spins would lower it.", "In our tests this response put near neighbours' couplings up to about 4 meV too far in favour of the order that it started from. With couplings as weak as these, that can decide whether the order is stable, and raise its temperature and its magnons' energies and speeds.", "The remaining notes are on the crystal's structure and ground state.", "The crystal's relaxation began in space group P-3m1 with 14 atoms in the primitive cell, and didn't keep that symmetry.", "Without a U, the gap in r²SCAN of a compound with moments on an open d shell can be several times too narrow."]}, "run_times": {"this_property": ["r²SCAN single point (28 atoms, 36 k-points, spin-polarised, light settings): 20 s on 16 vCPUs (Intel Xeon).", "r²SCAN single point with exchange couplings (28 atoms, 64 k-points, spin-polarised): 28 min on 16 vCPUs (Intel Xeon).", "UppASD, classical Heisenberg Monte Carlo temperature scan with the model's ground state (4 spins and 178 couplings per cell, supercells of some thousands of spins): 36 s on 16 vCPUs (AMD EPYC).", "Together these used 7.6 vCPU-hours."]}}